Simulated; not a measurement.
{"series": "Sb_ad in monolayer WS₂", "what_changes": "the biaxial strain", "about": "These values are gathered from the members' own records, and the series may have further members that aren't given here. A pair of members is compared in the methods that have both. The methods disagree on it if two put it in opposite orders, each by more than any stated margin, and it's otherwise too close to tell if one is within that margin. Signs are counted likewise. A percentage is null where the mean size is within the margin. Agreement between methods doesn't show that they're right.", "quantities": [{"quantity": "the neutral defect's formation energy, with every element from its own phase, in eV", "methods_and_checks": ["Plane-wave DFT, of single defects or pairs in free-standing monolayers, in cells of 72 to 252 sites at Γ, with no spin–orbit coupling. Each charge's lowest shape and spin was searched for, and charged cells are corrected to a lone defect. HSE06, r²SCAN+rVV10 and rev-vdW-DF2 are relaxed on their own lattices. The screened hybrid, whose exact exchange follows the sheet's screening, is a single point on HSE06's structure. X_Y is X on a site of Y, v a vacancy, ad an adatom and i an interstitial. The levels missed their lab check, by about 15% of the gap against 12 that were measured on substrates, and ordered those no better than chance. HSE06's type of doping was right in 24 of 26 cases. No formation energy was checked against a measurement."], "members": [{"member": "-2%", "note": "At the charge 0, r²SCAN+rVV10 has another shape or spin than HSE06, and rev-vdW-DF2 starts from that.", "HSE06": 2.47, "r²SCAN+rVV10": 2.56, "rev-vdW-DF2": 2.63}, {"member": "0%", "note": "At the charge 0, r²SCAN+rVV10 has another shape or spin than HSE06, and rev-vdW-DF2 starts from that.", "HSE06": 2.47, "r²SCAN+rVV10": 2.56, "rev-vdW-DF2": 2.63}, {"member": "+2%", "note": "At the charge 0, r²SCAN+rVV10 has another shape or spin than HSE06, and rev-vdW-DF2 starts from that.", "HSE06": 2.47, "r²SCAN+rVV10": 2.56, "rev-vdW-DF2": 2.63}, {"member": "+4%", "note": "At the charge 0, r²SCAN+rVV10 has another shape or spin than HSE06, and rev-vdW-DF2 starts from that.", "HSE06": 2.46, "r²SCAN+rVV10": 2.56, "rev-vdW-DF2": 2.63}], "agreement": {"margin": 0.1, "all methods": {"on_each_member's_sign": {"agree": 4, "disagree": 0}, "on_each_pair's_order": {"agree": 0, "disagree": 0, "too_close_to_tell": 6}}, "r²SCAN+rVV10 against HSE06": {"on_each_member's_sign": {"agree": 4, "disagree": 0}, "on_each_pair's_order": {"agree": 0, "disagree": 0, "too_close_to_tell": 6}, "mean_difference": 0.0925, "mean_absolute_difference_as_percent_of_the_mean_size": 3.7, "mean_absolute_difference_in_changes_between_members_as_percent_of_their_mean_size": null}, "rev-vdW-DF2 against HSE06": {"on_each_member's_sign": {"agree": 4, "disagree": 0}, "on_each_pair's_order": {"agree": 0, "disagree": 0, "too_close_to_tell": 6}, "mean_difference": 0.162, "mean_absolute_difference_as_percent_of_the_mean_size": 6.6, "mean_absolute_difference_in_changes_between_members_as_percent_of_their_mean_size": null}}}, {"quantity": "the (+1/0) level, in eV above the middle of each method's own gap", "methods_and_checks": ["Plane-wave DFT, of single defects or pairs in free-standing monolayers, in cells of 72 to 252 sites at Γ, with no spin–orbit coupling. Each charge's lowest shape and spin was searched for, and charged cells are corrected to a lone defect. HSE06, r²SCAN+rVV10 and rev-vdW-DF2 are relaxed on their own lattices. The screened hybrid, whose exact exchange follows the sheet's screening, is a single point on HSE06's structure. X_Y is X on a site of Y, v a vacancy, ad an adatom and i an interstitial. The levels missed their lab check, by about 15% of the gap against 12 that were measured on substrates, and ordered those no better than chance. HSE06's type of doping was right in 24 of 26 cases. No formation energy was checked against a measurement."], "members": [{"member": "-2%", "note": "HSE06's gap is 2.55 eV. At the charge 0, r²SCAN+rVV10 has another shape or spin than HSE06, and rev-vdW-DF2 starts from that.", "HSE06": -0.83, "screened hybrid": -0.77, "r²SCAN+rVV10": -0.68, "rev-vdW-DF2": -0.59}, {"member": "0%", "note": "HSE06's gap is 2.36 eV. At the charge 0, r²SCAN+rVV10 has another shape or spin than HSE06, and rev-vdW-DF2 starts from that.", "HSE06": -0.65, "screened hybrid": -0.59, "r²SCAN+rVV10": -0.52, "rev-vdW-DF2": -0.51}, {"member": "+2%", "note": "HSE06's gap is 1.87 eV. At the charge 0, r²SCAN+rVV10 has another shape or spin than HSE06, and rev-vdW-DF2 starts from that.", "HSE06": -0.47, "screened hybrid": -0.42, "r²SCAN+rVV10": -0.39, "rev-vdW-DF2": -0.35}, {"member": "+4%", "note": "HSE06's gap is 1.38 eV. At the charge 0, r²SCAN+rVV10 has another shape or spin than HSE06, and rev-vdW-DF2 starts from that.", "HSE06": -0.34, "screened hybrid": -0.3, "r²SCAN+rVV10": -0.26, "rev-vdW-DF2": -0.24}], "agreement": {"margin": 0.1, "all methods": {"on_each_member's_sign": {"agree": 4, "disagree": 0}, "on_each_pair's_order": {"agree": 5, "disagree": 0, "too_close_to_tell": 1}}, "screened hybrid against HSE06": {"on_each_member's_sign": {"agree": 4, "disagree": 0}, "on_each_pair's_order": {"agree": 6, "disagree": 0}, "mean_difference": 0.0525, "mean_absolute_difference_as_percent_of_the_mean_size": 9.2, "mean_absolute_difference_in_changes_between_members_as_percent_of_their_mean_size": 4.2}, "r²SCAN+rVV10 against HSE06": {"on_each_member's_sign": {"agree": 4, "disagree": 0}, "on_each_pair's_order": {"agree": 6, "disagree": 0}, "mean_difference": 0.11, "mean_absolute_difference_as_percent_of_the_mean_size": 19.2, "mean_absolute_difference_in_changes_between_members_as_percent_of_their_mean_size": 15.8}, "rev-vdW-DF2 against HSE06": {"on_each_member's_sign": {"agree": 4, "disagree": 0}, "on_each_pair's_order": {"agree": 5, "disagree": 0, "too_close_to_tell": 1}, "mean_difference": 0.15, "mean_absolute_difference_as_percent_of_the_mean_size": 26.2, "mean_absolute_difference_in_changes_between_members_as_percent_of_their_mean_size": 26.7}}}, {"quantity": "the (0/-1) level, in eV above the middle of each method's own gap", "methods_and_checks": ["Plane-wave DFT, of single defects or pairs in free-standing monolayers, in cells of 72 to 252 sites at Γ, with no spin–orbit coupling. Each charge's lowest shape and spin was searched for, and charged cells are corrected to a lone defect. HSE06, r²SCAN+rVV10 and rev-vdW-DF2 are relaxed on their own lattices. The screened hybrid, whose exact exchange follows the sheet's screening, is a single point on HSE06's structure. X_Y is X on a site of Y, v a vacancy, ad an adatom and i an interstitial. The levels missed their lab check, by about 15% of the gap against 12 that were measured on substrates, and ordered those no better than chance. HSE06's type of doping was right in 24 of 26 cases. No formation energy was checked against a measurement."], "members": [{"member": "-2%", "note": "HSE06's gap is 2.55 eV. At the charge 0, r²SCAN+rVV10 has another shape or spin than HSE06, and rev-vdW-DF2 starts from that.", "HSE06": 1.35, "screened hybrid": 1.24, "r²SCAN+rVV10": 1.06, "rev-vdW-DF2": 0.71}, {"member": "0%", "note": "HSE06's gap is 2.36 eV. At the charge 0, r²SCAN+rVV10 has another shape or spin than HSE06, and rev-vdW-DF2 starts from that. At the charge -1 the carrier is lower when spread over the cell in HSE06, where a higher state that holds it is counted.", "HSE06": 1.53, "screened hybrid": 1.41, "r²SCAN+rVV10": 1.22, "rev-vdW-DF2": 0.83}, {"member": "+2%", "note": "No such level was found in or near the gap."}, {"member": "+4%", "note": "No such level was found in or near the gap."}], "agreement": {"margin": 0.1, "all methods": {"on_each_member's_sign": {"agree": 2, "disagree": 0}, "on_each_pair's_order": {"agree": 1, "disagree": 0}}, "screened hybrid against HSE06": {"on_each_member's_sign": {"agree": 2, "disagree": 0}, "on_each_pair's_order": {"agree": 1, "disagree": 0}, "mean_difference": -0.115, "mean_absolute_difference_as_percent_of_the_mean_size": 8.0, "mean_absolute_difference_in_changes_between_members_as_percent_of_their_mean_size": 5.6}, "r²SCAN+rVV10 against HSE06": {"on_each_member's_sign": {"agree": 2, "disagree": 0}, "on_each_pair's_order": {"agree": 1, "disagree": 0}, "mean_difference": -0.3, "mean_absolute_difference_as_percent_of_the_mean_size": 20.8, "mean_absolute_difference_in_changes_between_members_as_percent_of_their_mean_size": 11.1}, "rev-vdW-DF2 against HSE06": {"on_each_member's_sign": {"agree": 2, "disagree": 0}, "on_each_pair's_order": {"agree": 1, "disagree": 0}, "mean_difference": -0.67, "mean_absolute_difference_as_percent_of_the_mean_size": 46.5, "mean_absolute_difference_in_changes_between_members_as_percent_of_their_mean_size": 33.3}}}]}